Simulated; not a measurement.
{"formula": "RuPt4", "space_group": "I4/m", "property": "relaxed structure and formation energy", "method": {"name": "r²SCAN", "program": "dft", "known_error": "On alloys and other crystals with few anions or none in our tests, it missed measured formation enthalpies by 0.05 eV per atom and volumes by 1.5% on average. Its competing phases and elements may have used any of our builds. Put on one zero, their energies agreed within 0.13 meV per atom in nine of ten, but about one magnetic run in fifty ended in another state."}, "notes": ["A learned potential took the relaxation's first steps, and DFT finished it. No distortion of lower symmetry was looked for, except any that an order of spins or orbitals brings, so the crystal may be unstable against one.", "The values with spin–orbit coupling rest on a further run, with no atom moved and the spins started along c. All the others leave it out.", "The hull is built from a list of measured and predicted phases of these elements, in the same method. Most of those were relaxed by a learned potential and then loosely by DFT, which in a few left the potential's cell as it was.", "In our tests the cohesive energies of 22 transition metals missed by 0.4 eV per atom on average, and a compound carries its elements' errors in proportion.", "The states at the Fermi level are averaged over about 0.1 eV.", "The formation energy is relative to hcp Ru and fcc Pt.", "The magnetic orders were compared without spin–orbit coupling, which is strong on Ru, and can change which is lowest."], "caution": "Some of these results are doubtful; see the notes after them.", "structure": {"cell": {"a": 6.185, "c": 3.9}, "sites": [["Ru", "2a", 0, 0, 0], ["Pt", "8h", 0.2029, 0.3979, 0]], "relaxed_in": "r²SCAN", "before_relaxation": {"source": "a calculated one from the Alexandria database", "space_group": "I4/m", "cell": {"a": 6.229, "c": 3.942}, "sites": [["Ru", "2a", 0, 0, 0], ["Pt", "8h", 0.2029, 0.3976, 0]]}}, "values": {"formation_energy_eV_per_atom": 0.006, "energy_above_hull_meV_per_atom": 21, "cohesive_energy_eV_per_atom": 5.8, "band_gap_eV": 0.0, "states_at_fermi_level_per_eV_per_atom": 1.23, "unenhanced_sommerfeld_coefficient_mJ_per_K2_per_mol_of_atoms": 2.89, "density_g_per_cm3": 19.62, "volume_Å3_per_atom": 14.92, "magnetic_order": "ferromagnetic", "kind_of_order_is_decided_in_this_method": false, "net_moment_μB_per_formula_unit": 0.71, "formation_energy_with_spin_orbit_eV_per_atom": 0.008, "band_gap_with_spin_orbit_eV": 0.0, "states_at_fermi_level_with_spin_orbit_per_eV_per_atom": 1.21, "dimensions_of_bonding": 3, "is_polar": false, "nearest_neighbours_Å": {"Pt–Pt": 2.74, "Ru–Pt": 2.75}, "neighbours": {"Ru": "12 Pt (8 at 2.75 and 4 at 2.76 Å) [cuboctahedron]", "Pt": "9 Pt at 2.74 to 2.81 Å and 3 Ru (2 at 2.75 and 1 at 2.76 Å) [cuboctahedron]"}, "shortest_distances_of_other_pairs_Å": {"Ru–Ru": 3.9}, "lowest_mixture_of_other_formulas": [{"formula": "Pt", "share_of_atoms": 0.6}, {"formula": "RuPt", "space_group": "P4/nmm", "share_of_atoms": 0.4, "formation_energy_eV_per_atom": -0.037, "structure_is_from": "Alexandria"}], "energy_above_that_mixture_meV_per_atom": 21}, "notes_on_the_results": {"notes": ["Another structure of this formula, one built by analogy with a form of OsPt₄, in space group R-3m, lies 1 meV per atom below the crystal, which counts as a tie, and has nearly the same volume.", "The magnetic order is undecided, since the lowest states are too close to rank with confidence. DFT often gives a metal weak moments that the real one lacks, so this one's may not be real."]}, "run_times": {"relaxation_and_ground_state": ["The learned potential PET-MAD, first guess at the structure, which DFT may not use (5 atoms): 13 s on 4 vCPUs (AMD EPYC).", "r²SCAN single point, 5 runs (5 atoms): from 5 s (160 k-points, spin-polarised) to 25 s (1,215 k-points, spin-polarised) on 4 vCPUs, summing to 63 s.", "r²SCAN single point, 5 runs (spin-polarised): from 12 s (10 atoms, 192 k-points, light settings) to 63 s (10 atoms, 640 k-points) on 16 vCPUs, summing to 2.6 min.", "r²SCAN relaxation (5 atoms, 500 k-points, spin-polarised, 5 steps): 11 s on 16 vCPUs (Intel Xeon).", "r²SCAN relaxation (5 atoms, 1,280 k-points, spin-polarised, 4 steps): 40 s on 4 vCPUs (AMD EPYC).", "r²SCAN single point, 2 runs (10 atoms, 192 k-points, spin-polarised, light settings): 72 s to 2.2 min each on 4 vCPUs.", "r²SCAN single point with band energies (5 atoms, 1,280 k-points, bands at 411 k-points, spin-polarised): 18 s on 16 vCPUs (AMD EPYC).", "r²SCAN single point with density of states (5 atoms, 360 k-points, 2,880-point k-mesh for the density of states, spin-polarised): 25 s on 4 vCPUs (Intel Xeon 6975P-C).", "r²SCAN+SOC single point with density of states (5 atoms, 360 k-points, 2,880-point k-mesh for the density of states): 59 s on 16 vCPUs (AMD EPYC).", "Together these used 88 vCPU-minutes."]}}